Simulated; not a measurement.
{"formula": "MnWO4", "space_group": "P2/c", "property": "the optical frequencies, with the atoms that move in each", "method": {"name": "lattice dynamics at Γ, starting from the crystal as relaxed in r²SCAN0", "program": "our DFT code", "run_in": "r²SCAN0", "as_run": ["Our DFT code calculated the vibrations at Γ from displacements in r²SCAN0, for the relaxed crystal, in its magnetic order. The force constants come from a coarser k-mesh than usual, on which soft polar vibrations come out too soft."], "in_general": "The harmonic frequencies at the zone centre of the primitive cell are calculated in the ground state's own method and magnetic order, for a metal or an insulator. They leave out the longitudinal shift, anharmonicity and the rest of the zone, so they can't show that a crystal is stable. Against 15 or more crystals' measurements, r²SCAN's and HSE06's highest frequency was typically 2 or 3% off, more if soft. Our DFT code gives the force constants, or VASP the forces on displaced atoms, from which our own scripts take them. The scripts impose the crystal's symmetry and the acoustic sum rule, and find the modes."}, "notes": ["Our DFT code calculated the vibrations at Γ from displacements in r²SCAN0, for the relaxed crystal, in its magnetic order. The force constants come from a coarser k-mesh than usual, on which soft polar vibrations come out too soft."], "structure": {"cell": {"a": 4.808, "b": 5.743, "c": 4.962, "beta": 91.06}, "sites": [["Mn", "2e", 0, 0.1843, 0.25], ["W", "2f", 0.5, 0.6808, 0.25], ["O", "4g", 0.2501, 0.1269, 0.6059], ["O", "4g", 0.2906, 0.3977, 0.0563]], "relaxed_in": "r²SCAN0", "starting_structure": "a measured one from the Crystallography Open Database"}, "values": {"lowest_optical_vibration_at_Γ_in_cm⁻¹": 90, "highest_vibration_at_Γ_without_the_longitudinal_shift_in_cm⁻¹": 930}, "notes_on_the_results": {"notes": ["Optical vibrations at Γ in cm⁻¹, each with the element that has the largest share of its kinetic energy: 90 (81% W), 135 (49% W), 149 (48% O), 169 (56% Mn), 171 (82% O), 173 (81% Mn), 187 (74% Mn), 201 (73% Mn), 212 (57% Mn), 251 (79% O), 270 (94% O), 278 (84% O), 287 (36% W), 293 (54% O), 305 (89% O), 320 (99% O), 341 (99% O), 356 (85% O), 370 (89% O), 417 (97% O), 430 (99% O), 458 (97% O), 510 (96% O), 526 (98% O), 566 (99% O), 570 (90% O), 684 (95% O), 690 (97% O), 724 (97% O), 789 (89% O), 797 (91% O), 902 (99% O), 930 (96% O). In a polar crystal these are the transverse frequencies.", "Each element's frequency in cm⁻¹, if one of its atoms moved in every primitive cell, all in step, with the other atoms held, as a root mean square over sites and directions: Mn 198, W 265 and O 529. The root mean square of all the frequencies at Γ, with the three acoustic ones as zero, is 452 cm⁻¹."]}, "run_times": {"this_calculation": ["Our DFT code, r²SCAN0 finite-difference Γ-point phonons with their ground state (24 atoms, 18 k-points, spin-polarised): 53 min on 32 vCPUs (Intel Xeon)."]}}